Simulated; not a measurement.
{"formula": "Na2PuSe2S", "space_group": "C2/m", "property": "band gap", "method": {"name": "HSE06, without phonons or spin–orbit coupling", "program": "dft", "known_error": "We have no test on such magnets, and in our tests on four magnetic dioxides of actinides HSE06 missed the measured gap by 0.3 eV on average."}, "notes": ["The least direct gap is taken within one spin.", "HSE06's band edges were sought on its k-mesh, at points where the ground state's bands lie at or near their edges, and where its own levels pointed to a narrower gap. So a place that symmetry doesn't fix is usually taken from those bands, and is only rough.", "Spin–orbit coupling, which is left out, splits a partly filled f shell, and may change this gap markedly.", "Coordinates of k are in the reciprocal axes of the conventional cell.", "The remaining notes are on the crystal's structure and ground state.", "A partly filled 5f shell has several states in r²SCAN, and a calculation can end in one that is up to 0.1 eV per atom above the lowest, with another gap and another ranking of the magnetic orders.", "r²SCAN puts the filled 5f levels of plutonium too high and the empty ones too low, so the real gap may be much wider than r²SCAN's.", "r²SCAN can choose the wrong magnetic order, or give one to a crystal that really has none."], "caution": "The crystal's structure or ground state is in some doubt; see the notes after the results.", "structure": {"cell": {"a": 7.155, "b": 12.461, "c": 7.156, "beta": 110.04}, "sites": [["Na", "2a", 0, 0, 0], ["Na", "2d", 0, 0.5, 0.5], ["Na", "4g", 0, 0.3466, 0], ["Pu", "4h", 0, 0.1622, 0.5], ["Se", "8j", 0.2461, 0.1773, 0.2656], ["S", "4i", 0.2154, 0, 0.7244]], "relaxed_in": "r²SCAN", "starting_structure": "a calculated one from the Open Quantum Materials Database"}, "values": {"band_gap_eV": 1.28, "gap_type": "indirect", "valence_top_at": "zone-boundary point k = (0, 1, 0.5)", "conduction_bottom_at": "near k = (0.12, 0.04, 0.16)", "least_direct_gap_eV": 1.46, "least_direct_gap_at": "zone-boundary point k = (0, 0, 0.5)", "band_gap_with_spin_orbit_eV": null}, "ground_state": {"method": "r²SCAN", "program": "dft", "energy_above_hull_meV_per_atom": 3, "band_gap_eV": 0.45, "band_gap_with_spin_orbit_eV": 0.4, "magnetic_order": "ferromagnetic", "kind_of_order_is_decided_in_this_method": false}, "notes_on_the_results": {"notes": ["Both edges belong to the majority spin.", "HSE06 with spin–orbit coupling isn't set up here for magnets. The change that the coupling makes in r²SCAN would leave a gap of 1.22 eV, but what it does to this partly filled shell there needn't hold in HSE06.", "The remaining notes are on the crystal's structure and ground state.", "The ground state's moments on plutonium are the spins alone, without the orbital moments that spin–orbit coupling brings. The real moments on plutonium, and their order, may be quite different, or they may vanish.", "The magnetic order is undecided, since the lowest states are too close to rank with confidence.", "The gap depends on the order: in r²SCAN and on the same k-points, another state, with opposed spins and no net moment, has a gap that is 0.07 eV wider."]}, "run_times": {"this_property": ["HSE06 single point with band energies, 2 runs (12 atoms, 3×3×3 k-mesh, bands at 9 k-points, spin-polarised): 7.3 to 9.8 min each on 16 vCPUs (Intel Xeon).", "PBEsol+U single point, with its SCF unconverged (12 atoms, 8 k-points, spin-polarised): 57 s on 4 vCPUs (Intel Xeon).", "PBEsol+U single point, 2 runs (12 atoms, 8 k-points, spin-polarised): 12 s to 3.1 min each on 4 vCPUs (Intel Xeon).", "PBEsol+U search for the lowest filling of the orbitals (12 atoms, 8 k-points, spin-polarised, light settings): 3.0 min on 4 vCPUs (Intel Xeon).", "Together these used 5.0 vCPU-hours."]}}